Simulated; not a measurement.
{"formula": "Cs2LiCuCl4", "space_group": "Fddd", "property": "band gap", "method": {"name": "HSE06, without phonons or spin–orbit coupling, but for the values that name the coupling", "program": "dft"}, "notes": ["The remaining notes are on the crystal's structure and ground state.", "r²SCAN binds monovalent Cu in halides too weakly against divalent Cu and the metal, by 0.3 to 0.5 eV for each Cu atom in our tests against measurement. So it makes the real CuCl, CuBr and CuI unstable, and halides with less Cu too stable."], "structure": {"origin_choice": 2, "cell": {"a": 5.675, "b": 13.386, "c": 23.848}, "sites": [["Cs", "16g", 0.125, 0.125, 0.4483], ["Li", "8a", 0.125, 0.125, 0.125], ["Cu", "8b", 0.125, 0.125, 0.625], ["Cl", "32h", 0.122, 0.2748, 0.9281]], "relaxed_in": "r²SCAN+rVV10", "starting_structure": "a calculated one from the Alexandria database"}, "values": {"band_gap_eV": 4.44, "gap_type": "direct", "valence_top_at": "Γ", "conduction_bottom_at": "Γ", "least_direct_gap_eV": 4.44, "band_gap_with_spin_orbit_eV": 4.42}, "ground_state": {"method": "r²SCAN+rVV10", "program": "dft", "energy_above_hull_meV_per_atom": 11, "band_gap_eV": 3.09, "magnetic_order": "none"}, "notes_on_the_results": {"notes": ["The gap with spin–orbit coupling is HSE06's, less the 0.02 eV that the coupling takes from the gap in r²SCAN on this structure."], "on_the_method": {"known_error": "In our tests on ten ionic halides to which it gave 4 to 6 eV, HSE06 was 1.1 to 2.6 eV narrower than the measured band gap."}}, "run_times": {"this_property": ["HSE06 single point with band energies (16 atoms, 15 k-points, bands at 5 k-points): 13 s on 16 vCPUs (AMD EPYC).", "r²SCAN single point, 2 runs (16 atoms): 9 s (20 k-points) and 25 s (120 k-points) on 4 vCPUs (Intel Xeon).", "r²SCAN single point with band energies (16 atoms, 20 k-points, bands at 63 k-points): 18 s on 16 vCPUs (Intel Xeon).", "r²SCAN single point with band energies (16 atoms, 20 k-points, bands at 14 k-points): 15 s on 4 vCPUs (Intel Xeon).", "r²SCAN+SOC single point with band energies (16 atoms, 20 k-points, with a search for the band edges over many further k-points): 22 s on 16 vCPUs (Intel Xeon).", "Together these used 17 vCPU-minutes.", "Of these, the runs added for a study of the band edges with spin–orbit coupling (methods run: r²SCAN, r²SCAN+SOC) used 14 vCPU-minutes.", "A calculation may also rest on runs that weren't added for it."]}}